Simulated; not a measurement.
{"formula": "ScTiZn2", "space_group": "P4/mmm", "property": "relaxed structure and formation energy", "method": {"name": "r²SCAN", "program": "dft", "known_error": "On alloys and other crystals with few anions or none in our tests, it missed measured formation enthalpies by 0.05 eV per atom and volumes by 1.5% on average. Its competing phases and elements may have used any of our builds. Put on one zero, their energies agreed within 0.13 meV per atom in nine of ten, but about one magnetic run in fifty ended in another state."}, "notes": ["A learned potential took the relaxation's first steps, and DFT finished it. No distortion of lower symmetry was looked for, except any that an order of spins or orbitals brings, so the crystal may be unstable against one.", "The hull is built from a list of measured and predicted phases of these elements, in the same method. Most of those were relaxed by a learned potential and then loosely by DFT, which in a few left the potential's cell as it was.", "In our tests the cohesive energies of 22 transition metals missed by 0.4 eV per atom on average, and a compound carries its elements' errors in proportion.", "The states at the Fermi level are averaged over about 0.1 eV.", "The formation energy is relative to hcp Sc (ferromagnetic in r²SCAN, unlike the real metal; the moments lower that metal by about 40 meV per Sc atom), ω-Ti (lower in r²SCAN than its usual form) and hcp Zn.", "Our list of phases has no other structure of this formula, so none was compared.", "r²SCAN can give a metal moments that are too large, or that the real one lacks, and can choose the wrong order."], "values": {"formation_energy_eV_per_atom": -0.303, "energy_above_hull_meV_per_atom": 32, "cohesive_energy_eV_per_atom": 3.22, "band_gap_eV": 0.0, "states_at_fermi_level_per_eV_per_atom": 0.4, "unenhanced_sommerfeld_coefficient_mJ_per_K2_per_mol_of_atoms": 0.95, "density_g_per_cm3": 5.48, "volume_Å3_per_atom": 16.93, "magnetic_order": "antiferromagnetic", "kind_of_order_is_decided_in_this_method": true, "net_moment_μB_per_formula_unit": 0.0, "dimensions_of_bonding": 3, "is_polar": false, "nearest_neighbours_Å": {"Sc–Zn": 2.8, "Ti–Zn": 2.8}, "neighbours": {"Sc": "8 Zn at 2.80 Å, 4 Ti at 3.22 Å and 2 Sc at 3.27 Å", "Ti": "8 Zn at 2.80 Å, 4 Sc at 3.22 Å and 2 Ti at 3.27 Å", "Zn": "4 Sc at 2.80 Å, 4 Ti at 2.80 Å and 6 Zn (4 at 3.22 and 2 at 3.27 Å)"}, "lowest_mixture_of_other_formulas": [{"formula": "ScZn", "space_group": "Pm-3m", "share_of_atoms": 0.5, "formation_energy_eV_per_atom": -0.407, "structure_is_from": "the Materials Project"}, {"formula": "TiZn", "space_group": "P4/mmm", "share_of_atoms": 0.5, "formation_energy_eV_per_atom": -0.263, "structure_is_by_analogy": true}], "energy_above_that_mixture_meV_per_atom": 32}, "structure": {"cell": {"a": 4.552, "c": 3.268}, "sites": [["Sc", "1a", 0, 0, 0], ["Ti", "1c", 0.5, 0.5, 0], ["Zn", "2e", 0, 0.5, 0.5]], "relaxed_in": "r²SCAN", "before_relaxation": {"source": "a calculated one from the Alexandria database", "space_group": "P4/mmm", "cell": {"a": 4.58, "c": 3.269}, "sites": [["Sc", "1a", 0, 0, 0], ["Ti", "1c", 0.5, 0.5, 0], ["Zn", "2e", 0, 0.5, 0.5]]}}, "run_times": {"relaxation_and_ground_state": ["The learned potential PET-MAD, first guess at the structure, which DFT may not use (4 atoms): 14 s on 4 vCPUs (AMD EPYC).", "r²SCAN single point, 12 runs: from 7 s (4 atoms, 448 k-points, light settings) to 41 s (8 atoms, 648 k-points, spin-polarised) on 4 vCPUs (Intel Xeon), summing to 3.7 min.", "r²SCAN single point (16 atoms, 128 k-points, spin-polarised, light settings): 15 s on 16 vCPUs (Intel Xeon).", "r²SCAN relaxation (4 atoms, 512 k-points, spin-polarised, 5 steps): 25 s on 4 vCPUs (Intel Xeon).", "r²SCAN relaxation (4 atoms, 3,146 k-points, spin-polarised, 4 steps): 19 s on 16 vCPUs (Intel Xeon).", "r²SCAN single point with band energies (8 atoms, 648 k-points, bands at 169 k-points, spin-polarised): 26 s on 16 vCPUs (Intel Xeon).", "Together these used 34 vCPU-minutes."]}}